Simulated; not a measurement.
{"formula": "SrAl4S7", "space_group": "Pmn2_1", "property": "large polarons", "method": {"name": "r²SCAN, by Fröhlich's model and Feynman's solution of it, from the band masses, the Born charges and the vibrations at Γ", "program": "dft", "known_error": "In our tests on six simple semiconductors and halides, the electrons' coupling lay within 20% of the value that follows from measurements in five (listed by Devreese, arXiv:cond-mat/0004497) and was half of it in CuCl (whose measured phonon we took from memory), and holes, edges of d or f bands and compounds of Pb, Bi or Po weren't tested."}, "notes": ["Masses are in electron masses, at the polar phonons' energy from each band edge, and α is the Fröhlich coupling. The model leaves out short-range forces, which can trap a carrier whatever its α.", "Here k is in the reciprocal vectors of the cell that is given.", "The remaining notes are on the crystal's structure and ground state.", "The gap in r²SCAN is typically 20 to 30% too narrow, by our tests."], "caution": "Some of these results are doubtful; see the notes after them.", "values": {"electron_frohlich_coupling": 2.81, "electron_polaron_binding_meV": 75, "electron_polaron_mass_m_e": 1.3, "hole_frohlich_coupling": null, "hole_polaron_binding_meV": null, "hole_polaron_mass_m_e": null, "mean_longitudinal_polar_phonon_meV": 25}, "structure": {"cell": {"a": 14.989, "b": 6.253, "c": 5.93}, "sites": [["Sr", "2a", 0, 0.1087, 0], ["Al", "4b", 0.1196, 0.662, 0.3215], ["Al", "4b", 0.248, 0.1774, 0.3348], ["S", "2a", 0, 0.8427, 0.4415], ["S", "4b", 0.1164, 0.3177, 0.4188], ["S", "4b", 0.1196, 0.7047, 0.9458], ["S", "4b", 0.248, 0.826, 0.4465]], "relaxed_in": "r²SCAN", "starting_structure": "a calculated one from the Alexandria database"}, "ground_state": {"method": "r²SCAN", "program": "dft", "energy_above_hull_meV_per_atom": 42, "magnetic_order": "none"}, "notes_on_the_results": {"notes": ["ε∞ is 4.36 and ε₀ is 10.7, and 1/ε∞ − 1/ε₀, as a mean over directions, is 0.135. The longitudinal polar modes that screen most lie between 7 and 67 meV. One mean stands for them only roughly.", "Electrons, at Γ: the conductivity mass is 0.58, and α uses ⟨√m⟩² = 0.68. Summed over the polar modes, α is 2.81, and with a mean phonon of 26 meV the length √(ħ/2mω) is 14.8 Å. The polaron is bound by 74.7 meV, and its mass is 1.3. With the band's anisotropy, the coupling is taken to add to the polaron's mass as α = 3.50 would in a round band. By direction and band, the masses run from about 0.29 to 1.7 or more, so one mass stands for them only roughly.", "Holes, at the zone-boundary point k = (0.5, 0, 0.5): the conductivity mass is 2.1, and α uses ⟨√m⟩² = 3.0, over 2 bands. Summed over the polar modes, α is 6.17, and with a mean phonon of 25 meV the length √(ħ/2mω) is 7.1 Å. The polaron is bound by 172 meV, and its mass is 13. The bands' mixing, which is left out, would make the polaron heavier. By direction and band, the masses run from about 1.1 to 22 or more, so one mass stands for them only roughly. The polaron's binding and mass are unsure, since so strongly coupled a carrier may well trap itself and hop, which a large polaron's model doesn't describe. None of these numbers for the holes counts as a value, since in r²SCAN another valley at a point near k = (0.34, 0, 0), or a flat stretch of the band, lies within 0.05 eV of their edge, and the model leaves that out."]}, "run_times": {"this_property": ["r²SCAN DFPT Γ-point phonons, permittivity and Born charges with their ground state (24 atoms, 18 k-points, further k-points of its own for the field's response): 56 s on 16 vCPUs (AMD EPYC).", "r²SCAN single point with band energies, 4 runs (24 atoms, 18 k-points): from 14 s (bands at 18 k-points) to 44 s (bands at 56 k-points) on 16 vCPUs (Intel Xeon), summing to 1.9 min.", "r²SCAN single point with band energies (24 atoms, 18 k-points, bands at 11 k-points): 38 s on 4 vCPUs (Intel Xeon).", "Together these used 48 vCPU-minutes."]}}